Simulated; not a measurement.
{"formula": "LaYRh", "space_group": "P2_1/c", "property": "orbital make-up of the electronic states", "method": {"name": "r²SCAN, with Löwdin's projections of the states", "program": "our DFT code", "known_error": "In our tests on 61 crystals, our DFT code and VASP agreed within 0.05 eV on a centre and 1 point on a share nine times in ten, but another choice of orbitals often changes a share by 10 to 60% of itself, and typically moves a centre by 0.1 eV, or by 0.3 for an early metal's d and 0.7 for a metal's p."}, "notes": ["Our DFT code projects the states on free atoms' orbitals, made orthogonal by Löwdin's method, and our own script averages over energy, so counts and shares are approximate.", "A shell's centre is the mean energy of the middle 80% of its filled states, over all its element's atoms, and its marks are the means around their 10% and 90% points. Its count includes its share of the bonds, so a formally empty shell has one too.", "Energies are from the Fermi level, and states are counted down to −12 eV, or −17 for La 5d and Y 4d. A shell may have gaps between its marks, so its centre is a mean and needn't be a level. Weight in a distant band can pull a mark far out, and the centre too.", "Densities of states are of both spins, and are converged to about 5%, except beside narrow peaks and in dips. Those at the Fermi level are averaged over about 0.1 eV, so beside a steep edge they take in its tail.", "The rest of the states lies in shells that aren't named, such as most elements' outer s, or in no orbital, as between the atoms. Most metals' empty p shells aren't projected on, so their neighbours' counts and shares take in part of that weight.", "The d shells of La and Y are wide enough to take in part of the neighbours' states, so their weight in the filled states and at the Fermi level can be too high.", "The f shell of La is empty in the free atom, so its count is mixed in from other states, and its weight in the filled states and at the Fermi level depends much on the projection."], "structure": {"cell": {"a": 6.616, "b": 7.022, "c": 10.249, "beta": 130.03}, "sites": [["La", "4e", 0.1458, 0.079, 0.3849], ["Y", "4e", 0.375, 0.5756, 0.6151], ["Rh", "4e", 0.3553, 0.747, 0.3554]], "relaxed_in": "r²SCAN", "starting_structure": "a calculated one from the Alexandria database"}, "values": {"filled_shells": {"La 5d": {"electrons_per_atom": 2.1, "centre_eV": -2.02, "lower_mark_eV": -3.4, "upper_mark_eV": -0.3}, "La 4f": {"electrons_per_atom": 0.2, "centre_eV": -2.19, "lower_mark_eV": -3.2, "upper_mark_eV": -0.3}, "Y 4d": {"electrons_per_atom": 1.7, "centre_eV": -1.89, "lower_mark_eV": -3.4, "upper_mark_eV": -0.3}, "Rh 4d": {"electrons_per_atom": 8.4, "centre_eV": -2.9, "lower_mark_eV": -3.4, "upper_mark_eV": -2.3}}, "states_at_the_fermi_level_per_eV_per_atom": 0.71, "mean_states_per_eV_per_atom_in_ranges_from_the_fermi_level": {"−1.5 to 0 eV": 0.58, "−0.3 to 0 eV": 0.68, "0 to 0.3 eV": 0.83, "0 to 1.5 eV": 1.28}, "shares_at_the_fermi_level_percent": {"La 5d": 39, "Y 4d": 31, "Rh 4d": 5, "La 4f": 4, "the rest": 21}, "states_at_the_fermi_level_per_eV_per_atom_of_its_element": {"La 5d": 0.83, "La 4f": 0.085, "Y 4d": 0.66, "Rh 4d": 0.11}}, "ground_state": {"method": "r²SCAN", "program": "our DFT code", "energy_above_hull_meV_per_atom": 63, "magnetic_order": "none"}, "notes_on_the_results": {"notes": ["Within 1.5 eV of the Fermi level the density of states, per eV and atom and averaged over about 0.1 eV, is highest (1.57) at +0.80 eV. Within 1.5 eV of the Fermi level it is lowest (0.38) at −0.55 eV."]}, "run_times": {"this_property": ["Our DFT code, r²SCAN single point with density of states (12 atoms, 150 k-points, 900-point k-mesh for the density of states): 1.9 min on 16 vCPUs (Intel Xeon)."]}}